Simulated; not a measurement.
{"formula": "CuZn2In", "space_group": "P2_1/m", "property": "orbital make-up of the electronic states", "method": {"name": "r²SCAN, with Löwdin's projections of the states", "program": "our DFT code", "known_error": "In our tests on 61 crystals, our DFT code and VASP agreed within 0.05 eV on a centre and 1 point on a share nine times in ten, but another choice of orbitals often changes a share by 10 to 60% of itself, and typically moves a centre by 0.1 eV, or by 0.3 for an early metal's d and 0.7 for a metal's p."}, "notes": ["Our DFT code projects the states on free atoms' orbitals, made orthogonal by Löwdin's method, and our own script averages over energy, so counts and shares are approximate.", "A shell's centre is the mean energy of the middle 80% of its filled states, over all its element's atoms, and its marks are the means around their 10% and 90% points. Its count includes its share of the bonds, so a formally empty shell has one too.", "In our tests against measurement (in arXiv:1505.05245 and arXiv:2007.11150), r²SCAN put the d states of Zn and Cd 1.6 to 3.2 eV too high.", "Energies are from the Fermi level, and states are counted down to −12 eV, or −17 for Zn 3d, In 5s and In 5p. A shell may have gaps between its marks, so its centre is a mean and needn't be a level. Weight in a distant band can pull a mark far out, and the centre too.", "Densities of states are of both spins, and are converged to about 5%, except beside narrow peaks and in dips. Those at the Fermi level are averaged over about 0.1 eV, so beside a steep edge they take in its tail.", "These states are calculated without spin–orbit coupling, which would split In 5p."], "caution": "Some of these results are doubtful; see the notes after them.", "structure": {"cell": {"a": 4.019, "b": 7.46, "c": 4.766, "beta": 113.86}, "sites": [["Cu", "2e", 0.235, 0.25, 0.4736], ["Zn", "4f", 0.3517, 0.5587, 0.7046], ["In", "2e", 0.9364, 0.25, 0.8827]], "relaxed_in": "r²SCAN", "starting_structure": "a calculated one from the Alexandria database"}, "values": {"filled_shells": {"Cu 3d": {"electrons_per_atom": 9.8, "centre_eV": -3.75, "lower_mark_eV": -4.6, "upper_mark_eV": -3.0}, "Zn 3d": {"electrons_per_atom": 10.0, "centre_eV": -7.76, "lower_mark_eV": -8.1, "upper_mark_eV": -7.4}, "In 5s": {"electrons_per_atom": 1.5, "centre_eV": -5.84, "lower_mark_eV": -9.2, "upper_mark_eV": -1.5}, "In 5p": {"electrons_per_atom": 2.9, "centre_eV": -3.78, "lower_mark_eV": -8.0, "upper_mark_eV": -0.8}}, "states_at_the_fermi_level_per_eV_per_atom": 0.29, "mean_states_per_eV_per_atom_in_ranges_from_the_fermi_level": {"−1.5 to 0 eV": 0.29, "−0.3 to 0 eV": 0.27, "0 to 0.3 eV": 0.31, "0 to 1.5 eV": 0.3}, "shares_at_the_fermi_level_percent": {"In 5p": 27, "In 5s": 10, "Cu 3d": 6, "Zn 3d": 1, "the rest": 56}, "states_at_the_fermi_level_per_eV_per_atom_of_its_element": {"Cu 3d": 0.075, "Zn 3d": 0.007, "In 5s": 0.11, "In 5p": 0.31}}, "ground_state": {"method": "r²SCAN", "program": "our DFT code", "energy_above_hull_meV_per_atom": 111, "magnetic_order": "none"}, "notes_on_the_results": {"notes": ["Within 1.5 eV of the Fermi level the density of states, per eV and atom and averaged over about 0.1 eV, is highest (0.33) at +0.35 eV. Within 1.5 eV of the Fermi level it is lowest (0.26) at −0.45 eV.", "The rest of the states lies in shells that aren't named, such as most elements' outer s, or in no orbital, as between the atoms. At the Fermi level it is so large that the named shells are a poor description. Most metals' empty p shells aren't projected on, so their neighbours' counts and shares take in part of that weight."]}, "run_times": {"this_property": ["Our DFT code, r²SCAN single point with density of states (8 atoms, 400 k-points, 2,430-point k-mesh for the density of states): 39 s on 16 vCPUs (Intel Xeon)."]}}